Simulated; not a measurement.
{"series": "Rh adatoms on Ir(111), with a pseudomorphic cap beneath them", "what_changes": "the cap", "about": "These values are gathered from the members' own records, and the series may have further members that aren't given here. A pair of members is compared in the methods that have both. The methods disagree on it if two put it in opposite orders, each by more than any stated margin, and it's otherwise too close to tell if one is within that margin. Signs are counted likewise. A percentage is null where the mean size is within the margin. Agreement between methods doesn't show that they're right.", "quantities": [{"quantity": "barrier for hopping, in the easiest direction, in eV", "methods_and_checks": [{"for": ["none"], "about": "Plane-wave PAW in the DFT code. Sites and paths were searched on a learned potential that was corrected to each member's first method, and were converged in every semilocal one, while any hybrid's values are single points. A barrier for hopping is the highest saddle on the lowest route that was found from the adatom's lowest site to a copy of it, less that site's energy. On flat faces, mostly of metals, r²SCAN+rVV10's barriers have a median error of 26% against 87 measurements, which misses our mark of 20%."}, {"for": ["1 Rh layer", "2 Rh layers"], "about": "Plane-wave PAW in the DFT code. Sites and paths were searched on a learned potential that was corrected to each member's first method, and were converged in every semilocal one, while any hybrid's values are single points. A barrier for hopping is the highest saddle on the lowest route that was found from the adatom's lowest site to a copy of it, less that site's energy. On flat faces, mostly of metals, r²SCAN+rVV10's barriers have a median error of 26% against 87 measurements, which misses our mark of 20%. No strained, capped, alloyed or partly covered metal was among them."}], "members": [{"member": "none", "r²SCAN+rVV10": 0.222, "PBEsol": 0.243, "RPBE": 0.22}, {"member": "1 Rh layer", "note": "Its own record lists a doubt.", "r²SCAN+rVV10": 0.163, "PBEsol": 0.163, "RPBE": 0.135}, {"member": "2 Rh layers", "note": "Its own record lists a doubt.", "PBEsol": 0.258, "r²SCAN+rVV10": 0.236, "RPBE": 0.209}], "agreement": {"margin": 0.02, "all methods": {"on_each_member's_sign": {"agree": 3, "disagree": 0}, "on_each_pair's_order": {"agree": 2, "disagree": 0, "too_close_to_tell": 1}}, "PBEsol against r²SCAN+rVV10": {"on_each_member's_sign": {"agree": 3, "disagree": 0}, "on_each_pair's_order": {"agree": 2, "disagree": 0, "too_close_to_tell": 1}, "mean_difference": 0.0143, "mean_absolute_difference_as_percent_of_the_mean_size": 6.9, "mean_absolute_difference_in_changes_between_members_as_percent_of_their_mean_size": 30.1}, "RPBE against r²SCAN+rVV10": {"on_each_member's_sign": {"agree": 3, "disagree": 0}, "on_each_pair's_order": {"agree": 2, "disagree": 0, "too_close_to_tell": 1}, "mean_difference": -0.019, "mean_absolute_difference_as_percent_of_the_mean_size": 9.2, "mean_absolute_difference_in_changes_between_members_as_percent_of_their_mean_size": 35.6}}}, {"quantity": "adsorption energy, in eV", "methods_and_checks": ["Plane-wave PAW in the DFT code. Sites and paths were searched on a learned potential that was corrected to each member's first method, and were converged in every semilocal one, while any hybrid's values are single points. An adsorption energy is from the clean slab and the free atom, and is negative where the atom binds. Against 26 measured adsorption energies of metal atoms, nearly all on metals, r²SCAN+rVV10's median error is 26% (0.53 eV; always guessing the measured median gives 15%), and it binds too strongly in 21. That misses our mark of 10%."], "members": [{"member": "none", "r²SCAN+rVV10": -4.492, "PBEsol": -5.274, "RPBE": -3.975}, {"member": "1 Rh layer", "note": "Its own record lists a doubt.", "r²SCAN+rVV10": -4.159, "PBEsol": -4.852, "RPBE": -3.574}, {"member": "2 Rh layers", "note": "Its own record lists a doubt.", "PBEsol": -5.132, "r²SCAN+rVV10": -4.387, "RPBE": -3.788}], "agreement": {"margin": 0.02, "all methods": {"on_each_member's_sign": {"agree": 3, "disagree": 0}, "on_each_pair's_order": {"agree": 3, "disagree": 0}}, "PBEsol against r²SCAN+rVV10": {"on_each_member's_sign": {"agree": 3, "disagree": 0}, "on_each_pair's_order": {"agree": 3, "disagree": 0}, "mean_difference": -0.74, "mean_absolute_difference_as_percent_of_the_mean_size": 17.0, "mean_absolute_difference_in_changes_between_members_as_percent_of_their_mean_size": 26.7}, "RPBE against r²SCAN+rVV10": {"on_each_member's_sign": {"agree": 3, "disagree": 0}, "on_each_pair's_order": {"agree": 3, "disagree": 0}, "mean_difference": 0.567, "mean_absolute_difference_as_percent_of_the_mean_size": 13.0, "mean_absolute_difference_in_changes_between_members_as_percent_of_their_mean_size": 24.6}}}]}